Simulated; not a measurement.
{"formula": "MgZrBi", "space_group": "P4/nmm", "property": "Bader charges", "method": {"name": "r²SCAN, with Bader's analysis of the density", "program": "our DFT code", "known_error": "In our tests on over 100 crystals, our DFT code's and VASP's mean charges of an element differed by 0.01 e in the median, and by about 0.3 e at most, in perchlorates, where our DFT code's match a calculation with all the electrons."}, "notes": ["A Bader charge is not an oxidation state: in a salt it's usually smaller, and in an alloy it also counts how the atoms share the space.", "Our own script averages the atoms' charges, and gives any maximum of the density on a bond between two like atoms of a non-metal or metalloid to those atoms.", "Electrons between the atoms, as in an electride, count as an atom's unless the density has a maximum there.", "The values leave out spin–orbit coupling."], "values": {"mean_charges_e": {"Mg": 1.37, "Zr": 0.5, "Bi": -1.87}, "mean_basin_volumes_Å3": {"Mg": 8.4, "Zr": 21.2, "Bi": 43.8}}, "structure": {"origin_choice": 2, "cell": {"a": 4.405, "c": 7.555}, "sites": [["Mg", "2c", 0.25, 0.25, 0.3106], ["Zr", "2a", 0.75, 0.25, 0], ["Bi", "2c", 0.25, 0.25, 0.7045]], "relaxed_in": "r²SCAN", "starting_structure": "a calculated one from the Alexandria database"}, "ground_state": {"method": "r²SCAN", "program": "our DFT code", "energy_above_hull_meV_per_atom": 0, "magnetic_order": "none"}, "run_times": {"this_property": ["Our DFT code, r²SCAN single point with Bader charges (6 atoms, 576 k-points): 15 s on 4 vCPUs (AMD EPYC)."]}}